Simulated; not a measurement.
{"formula": "GaN", "space_group": "P6_3mc", "property": "relaxed structure and ground state", "method": {"name": "PBEsol", "program": "dft", "in_general": "The crystal is relaxed with density functional theory in a plane-wave PAW code, using PBEsol, a GGA functional, with spin. DFT starts from a learned potential's guess (PET-MAD or PET-OMat) where that lies near the starting structure, and from the starting structure too where the guess goes far. A few collinear magnetic orders are tried wherever a moment survives, and the relaxation keeps the starting symmetry unless such an order lowers it. All this is at 0 K, for perfectly ordered crystals, without zero-point energy, spin–orbit coupling, a Hubbard U or long-range dispersion forces."}, "structure": {"cell": {"a": 3.183, "c": 5.185}, "sites": [["Ga", "2b", "1/3", "2/3", 0], ["N", "2b", "1/3", "2/3", 0.3767]], "relaxed_in": "PBEsol", "starting_structure": "a calculated one from the Materials Project", "before_relaxation": {"space_group": "P6_3mc", "cell": {"a": 3.189, "c": 5.192}, "sites": [["Ga", "2b", "1/3", "2/3", 0], ["N", "2b", "1/3", "2/3", 0.3768]]}}, "values": {"volume_Å3_per_atom": 11.37, "density_g_per_cm3": 6.11, "formation_energy_eV_per_atom": -0.587, "band_gap_eV": 1.88, "least_direct_gap_eV": 1.88, "magnetic_order": "none"}, "notes_on_the_results": {"notes": ["Relaxed GaN: space group P6_3mc, 4 atoms in the primitive cell, 11.37 Å³ per atom, 6.11 g/cm³", "Neighbours: Ga has 4 N at 1.95 Å [GaN₄ tetrahedron]. N has 4 Ga at 1.95 Å. The shortest Ga–Ga distance is 3.18 Å.", "Formation energy: −0.587 eV per atom, from α-Ga (space group Cmce) and N₂ molecules.", "Magnetism: no moments survive from a start with parallel spins.", "Band gap (PBEsol): 1.88 eV, direct, at Γ."]}, "run_times": {"this_calculation": ["PBEsol single point, 2 runs (4 atoms): 5 s (1,008 k-points) and 6 s (245 k-points, spin-polarised) on 4 vCPUs (Intel Xeon).", "PBEsol relaxation (4 atoms, 245 k-points, 4 steps): 9 s on 4 vCPUs (Intel Xeon).", "PBEsol single point with band energies, 2 runs (4 atoms, 245 k-points): 3 s (bands at 3 k-points) and 7 s (bands at 125 k-points) on 4 vCPUs (Intel Xeon).", "Together these used 2.0 vCPU-minutes."]}}